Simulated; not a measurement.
{"formula": "SnCO3", "space_group": "Pnma", "property": "electric field gradients and quadrupole couplings", "method": {"name": "r²SCAN+rVV10", "program": "dft", "known_error": "In our tests on 74 crystals, 83 quadrupole couplings of various elements lay typically 10% from the measured ones, and within 25% four times in five, though small ones can be far off."}, "notes": ["The gradients are for atoms at rest. Vzz is the tensor's principal value of largest size. A coupling is the size of eQVzz/h, for the isotope's tabulated quadrupole moment Q (Stone, IAEA, INDC(NDS)-0833, 2021). A site's number counts its element's sites in the structure's order.", "Spin–orbit coupling is left out, which can move the gradients at and beside Sn. In our tests it moved some heavy elements' by next to nothing, and Bi's in Bi₂Se₃ by over half.", "The remaining notes are on the crystal's structure and ground state.", "The gap in r²SCAN+rVV10 is typically 20 to 30% too narrow, by our tests."], "caution": "Some of these results are doubtful; see the notes after them.", "values": {"sites": {"Sn": {"Vzz_1e21_V_per_m2": -19.9, "asymmetry": 0.25}, "C": {"Vzz_1e21_V_per_m2": 2.78, "asymmetry": 0.21}, "O1": {"Vzz_1e21_V_per_m2": -12.7, "asymmetry": 0.84, "Vzz_axis": "along b", "isotope": "17O", "quadrupole_coupling_size_MHz": 7.88, "highest_NQR_line_MHz": 2.14}, "O2": {"Vzz_1e21_V_per_m2": 11.0, "asymmetry": 0.79, "Vzz_axis": "towards a neighbouring C", "isotope": "17O", "quadrupole_coupling_size_MHz": 6.83, "highest_NQR_line_MHz": 1.87}}}, "structure": {"cell": {"a": 5.903, "b": 5.136, "c": 9.011}, "sites": [["Sn", "4c", 0.2492, 0.25, 0.0744], ["C", "4c", 0.3915, 0.25, 0.6705], ["O", "4c", 0.3975, 0.25, 0.5255], ["O", "8d", 0.116, 0.5322, 0.2392]], "relaxed_in": "r²SCAN+rVV10", "starting_structure": "a guess, made by putting other elements into another crystal's structure, and relaxing or resizing it with learned potentials"}, "ground_state": {"method": "r²SCAN+rVV10", "program": "dft", "energy_above_hull_meV_per_atom": 174, "magnetic_order": "none"}, "notes_on_the_results": {"notes": ["By Löwdin's projections, O1's p orbital along the axis of Vzz holds 1.82 electrons, and the two across it 1.52 each on average; O2's p orbital along the axis of Vzz holds 1.42 electrons, and the two across it 1.70 each on average. These counts move charge from anions to cations, so they compare only between sites with like neighbours, and to about 0.03 electron. In our tests such counts followed large changes of a gradient, but not always those of about 10%.", "Where the asymmetry is near 1, Vzz's sign and axis say little.", "The remaining notes are on the crystal's structure and ground state.", "Learned potentials relaxed some other structures of this formula and put them higher, and DFT didn't calculate them, so one may still be lower."]}, "run_times": {"this_property": ["r²SCAN+rVV10 single point with electric field gradients (20 atoms, 150 k-points): 9 s on 16 vCPUs (AMD EPYC).", "r²SCAN+rVV10 single point (20 atoms, 150 k-points): 11 s on 16 vCPUs (AMD EPYC).", "Together these used 5.3 vCPU-minutes."]}}